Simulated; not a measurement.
{"formula": "TaV2Sn", "space_group": "P4/mmm", "property": "electric field gradients and quadrupole couplings", "method": {"name": "r²SCAN", "program": "dft", "known_error": "In our tests on 74 crystals, none a known magnet or with a U, 83 quadrupole couplings lay typically 10% from the measured ones, but small ones can be far off, and in four salts with nearly degenerate d orbitals Fe's Mössbauer splittings were mostly 1.6 to 3 times too large."}, "notes": ["The gradients are for atoms at rest. Vzz is the tensor's principal value of largest size. A coupling is the size of eQVzz/h, for the isotope's tabulated quadrupole moment Q (Stone, IAEA, INDC(NDS)-0833, 2021).", "Spin–orbit coupling is left out, which can move the gradients at and beside Ta and Sn. In our tests it moved some heavy elements' by next to nothing, and Bi's in Bi₂Se₃ by over half.", "The gradients are those of the magnetic state, whose order, uneven filling of the orbitals or slight distortion can give a site a gradient or an asymmetry that the structure's symmetry forbids. Where it makes a site's atoms differ, the largest is given. An NQR line leaves out the hyperfine field of that order, which would split it.", "The remaining notes are on the crystal's structure and ground state.", "r²SCAN can give a metal moments that are too large, or that the real one lacks, and can choose the wrong order.", "r²SCAN's large moments on V made several metals' volumes over 5% too large in our tests."], "caution": "Some of these results are doubtful; see the notes after them.", "values": {"sites": {"Ta": {"Vzz_1e21_V_per_m2": 21.9, "asymmetry": 0.0, "isotope": "181Ta", "quadrupole_coupling_size_MHz": 1681, "highest_NQR_line_MHz": 360}, "V": {"Vzz_1e21_V_per_m2": -3.65, "asymmetry": 0.0, "Vzz_axis": "along c (towards a neighbouring V)", "isotope": "51V", "quadrupole_coupling_size_MHz": 4.59, "highest_NQR_line_MHz": 0.984}, "Sn": {"Vzz_1e21_V_per_m2": -10.3, "asymmetry": 0.0}}}, "structure": {"cell": {"a": 3.351, "c": 5.998}, "sites": [["Ta", "1a", 0, 0, 0], ["V", "2h", 0.5, 0.5, 0.233], ["Sn", "1b", 0, 0, 0.5]], "relaxed_in": "r²SCAN", "starting_structure": "a calculated one from the Alexandria database"}, "ground_state": {"method": "r²SCAN", "program": "dft", "energy_above_hull_meV_per_atom": 42, "magnetic_order": "antiferromagnetic"}, "notes_on_the_results": {"notes": ["By Löwdin's projections, V's d orbitals hold 3.96 electrons, and dxy + dx²−y² − (dxz + dyz)/2 − dz² is −0.07, with z along the axis of Vzz. These counts move charge from anions to cations, so they compare only between sites with like neighbours, and to about 0.03 electron. A positive imbalance makes Vzz more positive, but uneven p orbitals, which aren't counted, often outweigh it.", "At Ta and Sn, a coarser mesh of k-points may change the gradient by up to a quarter, or by 0.04 × 10²¹ V/m² where it is small."]}, "run_times": {"this_property": ["r²SCAN single point with electric field gradients, 2 runs (8 atoms, spin-polarised): 18 s (2,880 k-points) and 20 s (1,372 k-points) on 16 vCPUs (AMD EPYC).", "r²SCAN single point (8 atoms, 640 k-points, spin-polarised): 37 s on 4 vCPUs (AMD EPYC).", "Together these used 13 vCPU-minutes."]}}